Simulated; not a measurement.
{"formula": "In2Sn2Se5", "space_group": "C2/m", "property": "electric field gradients and quadrupole couplings", "method": {"name": "r²SCAN+rVV10", "program": "dft", "known_error": "In our tests on 74 crystals, 83 quadrupole couplings of various elements lay typically 10% from the measured ones, and within 25% four times in five, though small ones can be far off."}, "notes": ["The gradients are for atoms at rest. Vzz is the tensor's principal value of largest size. A coupling is the size of eQVzz/h, for the isotope's tabulated quadrupole moment Q (Stone, IAEA, INDC(NDS)-0833, 2021). A site's number counts its element's sites in the structure's order.", "Spin–orbit coupling is left out, which can move the gradients at and beside In and Sn. In our tests it moved some heavy elements' by next to nothing, and Bi's in Bi₂Se₃ by over half."], "caution": "The crystal's structure or ground state is in some doubt; see the notes after the results.", "values": {"sites": {"In": {"Vzz_1e21_V_per_m2": -11.8, "asymmetry": 0.35, "Vzz_axis": "towards a neighbouring Se", "isotope": "115In", "quadrupole_coupling_size_MHz": 220, "highest_NQR_line_MHz": 36.3}, "Sn": {"Vzz_1e21_V_per_m2": 1.12, "asymmetry": 0.34}, "Se1": {"Vzz_1e21_V_per_m2": -23.3, "asymmetry": 0.19}, "Se2": {"Vzz_1e21_V_per_m2": 25.8, "asymmetry": 0.61}, "Se3": {"Vzz_1e21_V_per_m2": -5.79, "asymmetry": 0.5}}}, "structure": {"cell": {"a": 14.413, "b": 4.159, "c": 10.841, "beta": 122.74}, "sites": [["In", "4i", 0.2185, 0, 0.6082], ["Sn", "4i", 0.4076, 0, 0.0835], ["Se", "2a", 0, 0, 0], ["Se", "4i", 0.1993, 0, 0.8248], ["Se", "4i", 0.3865, 0, 0.5702]], "relaxed_in": "r²SCAN+rVV10", "starting_structure": "a calculated one from the Alexandria database"}, "ground_state": {"method": "r²SCAN+rVV10", "program": "dft", "energy_above_hull_meV_per_atom": 116, "magnetic_order": "none"}, "notes_on_the_results": {"notes": ["By Löwdin's projections, In's p orbital along the axis of Vzz holds 0.55 electrons, and the two across it 0.48 each on average. These counts move charge from anions to cations, so they compare only between sites with like neighbours, and to about 0.03 electron. In our tests an imbalance of under 0.2 electron followed the gradient poorly.", "The remaining notes are on the crystal's structure and ground state.", "In r²SCAN+rVV10, a gap as narrow as this crystal's is often half the real one, or less."]}, "run_times": {"this_property": ["r²SCAN+rVV10 single point with electric field gradients (9 atoms, 144 k-points): 42 s on 4 vCPUs (Intel Xeon).", "r²SCAN+rVV10 single point (9 atoms, 144 k-points): 60 s on 4 vCPUs (Intel Xeon).", "Together these used 6.8 vCPU-minutes."]}}